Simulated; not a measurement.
{"formula": "NaTbSe2", "space_group": "R-3m", "property": "electronic permittivity and Born charges", "method": {"name": "HSE06 perturbation theory, with the ions held, on the structure from r²SCAN+rVV10", "program": "our DFT code", "known_error": "In our tests of HSE06 on 19 crystals without moments, the electronic permittivity was typically 2% from the measured one, and at worst 35% too low, but no tested crystal had 4f in the core."}, "notes": ["The indices and the reflectance, at normal incidence, hold well below the gap and above the vibrations, and the polarisability is by Clausius and Mossotti's relation. A single permittivity is a mean over directions, and the single index and the reflectance follow from the mean electronic permittivity. The principal indices are listed lowest first, and the birefringence is their spread.", "Tensors have x along a and y in the plane of a and b, and a Born tensor is that of the atom at its site's listed position, with a row for each direction of the field.", "The structure's stability wasn't tested in HSE06.", "The remaining notes are on the crystal's structure and ground state.", "Tb is calculated as trivalent, with its 4f electrons held in the core, so their moment and levels are left out. Its PAW file is pslibrary's, regenerated with an added f projector that was set by agreement with VASP.", "The gap in r²SCAN+rVV10 is usually too narrow, but the 4f levels that are left out, above all Pr's and Tb's, can really lie inside a wide gap, and make the real one narrower still."], "values": {"electronic_permittivity": 5.4, "refractive_index": 2.32, "principal_refractive_indices": [2.136, 2.411, 2.411], "birefringence": 0.275, "reflectance_below_the_gap": 0.159, "electronic_polarisability_Å3_per_formula_unit": 14.3, "electronic_permittivity_tensor": [[5.81, 0, 0], [0, 5.81, 0], [0, 0, 4.56]], "born_charges_e": [{"site": "Na", "mean": 1.29, "tensor": [[1.1, 0, 0], [0, 1.1, 0], [0, 0, 1.66]]}, {"site": "Tb", "mean": 3.51, "tensor": [[4.26, 0, 0], [0, 4.26, 0], [0, 0, 2.01]]}, {"site": "Se", "mean": -2.4, "tensor": [[-2.68, 0, 0], [0, -2.68, 0], [0, 0, -1.84]]}]}, "structure": {"cell": {"a": 4.122, "c": 20.594}, "sites": [["Na", "3a", 0, 0, 0], ["Tb", "3b", 0, 0, 0.5], ["Se", "6c", 0, 0, 0.2446]], "relaxed_in": "r²SCAN+rVV10", "starting_structure": "a calculated one from the Materials Project"}, "ground_state": {"method": "r²SCAN+rVV10", "program": "our DFT code", "energy_above_hull_meV_per_atom": 0, "magnetic_order_without_4f_moments": "none"}, "notes_on_the_results": {"notes": ["The field's first k-mesh was too coarse, so HSE06's response is from a finer one."]}, "run_times": {"this_property": ["Our DFT code, HSE06 single point (4 atoms, 36 k-points): 10 s on 16 vCPUs (AMD EPYC).", "Our DFT code, HSE06 DFPT permittivity and Born charges with their ground state (4 atoms, 36 k-points): 70 s on 16 vCPUs (AMD EPYC).", "Our DFT code, HSE06 DFPT permittivity and Born charges with their ground state (4 atoms, 108 k-points, 864-point k-mesh for the field's response in a reduced basis, 1,176-point k-mesh for the sum of the electric susceptibility, 3×3×3 k-mesh for the exact exchange in that response): 5.3 min on 32 vCPUs (Intel Xeon).", "Together these used 3.2 vCPU-hours."]}}